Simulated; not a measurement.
{"formula": "ScVO4", "space_group": "I4_1/amd", "property": "surface energy and band edges", "of": {"face": "(1 1 0)", "termination": "2 O, with ScV at 0.93 Å beneath it as cut"}, "method": {"name": "r²SCAN on a slab, with HSE06 for the band edges that are marked so", "program": "dft", "known_error": "In our tests on ten faces, ionisation energies were on average 0.4 eV off in HSE06 and 0.8 in r²SCAN, and up to 1.1 and 1.7 too low (MgO), and seven faces' affinities 0.3 and 0.4 eV off on average, and up to 0.9 and 1.2; the surface energy is untested."}, "notes": ["The band edges are the crystal's own, and leave out the face's states in the gap.", "The cut breaks 13.6 Sc–O (2.13 Å) bonds per nm², for the two new faces together.", "The slab is bare and stoichiometric. A learned potential (PET-OMat) chose its cut and starting positions, from which r²SCAN relaxed it, with its middle held. A reconstruction may have been missed.", "The remaining notes are on the crystal's structure and ground state.", "In our tests on thirteen oxides of pentavalent V, the gap in r²SCAN was from 13% narrower than the measured one to 30% wider, and more often wider."], "values": {"surface_energy_J_per_m2": 0.85, "ionisation_energy_eV": 8.22, "electron_affinity_eV": 5.2, "ionisation_energy_hse06_eV": 8.96, "electron_affinity_hse06_eV": 4.79, "gap_at_face_eV": 2.88, "filled_surface_states_above_valence_top_eV": 0.14, "tensile_surface_stress_averaged_over_directions_N_per_m": 1.5, "outer_atoms_move_out_from_slab_middle_A": {"O": {"least": -0.04, "greatest": 0.07}}}, "structure": {"origin_choice": 2, "cell": {"a": 6.78, "c": 6.118}, "sites": [["Sc", "4a", 0, 0.75, 0.125], ["V", "4b", 0, 0.25, 0.375], ["O", "16h", 0, 0.0571, 0.197]], "relaxed_in": "r²SCAN", "starting_structure": "a measured one from the Crystallography Open Database", "slab": {"atoms": 60, "thickness_A": 24.0, "surface_cell": {"a": 5.69, "b": 5.69, "gamma": 114.9}}}, "ground_state": {"method": "r²SCAN", "program": "dft", "energy_above_hull_meV_per_atom": 0, "magnetic_order": "none"}, "run_times": {"this_property": ["The learned potential PET-OMat, first guess at the structure, which DFT may not use (12 atoms): 16 s on 4 vCPUs (AMD EPYC).", "The learned potential PET-OMat, screening and relaxations of candidate slabs, 3 runs (at most 128 atoms): from 87 s (1 face) to 10 min (13 faces) on 16 vCPUs (AMD EPYC), summing to 16 min.", "r²SCAN relaxation in a fixed cell, 6 runs (cell with vacuum): from 62 s (60 atoms, 9 k-points, 6 steps) to 27 min (144 atoms, 6 k-points, 8 steps) on 16 vCPUs, summing to 41 min.", "r²SCAN single point, 7 runs (cell with vacuum): from 8 s (36 atoms, 16 k-points) to 96 s (144 atoms, 6 k-points) on 16 vCPUs, summing to 4.8 min.", "r²SCAN single point, 5 runs: from 5 s (12 atoms, 96 k-points) to 21 s (36 atoms, 9 k-points, cell with vacuum) on 4 vCPUs (AMD EPYC), summing to 60 s.", "r²SCAN single point with band energies, 3 runs (cell with vacuum): from 44 s (60 atoms, 16 k-points, bands at 24 k-points) to 9.8 min (144 atoms, 6 k-points, bands at 14 k-points) on 16 vCPUs, summing to 12 min.", "r²SCAN single point with band energies, 2 runs (12 atoms, bands at 1 k-point): 2 s (32 k-points) and 2 s (45 k-points) on 4 vCPUs (AMD EPYC).", "HSE06 single point, 3 runs: from 15 s (12 atoms, 32 k-points) to 5.2 min (36 atoms, 9 k-points, cell with vacuum) on 16 vCPUs (AMD EPYC), summing to 8.6 min.", "HSE06 single point (96 atoms, 2 k-points, cell with vacuum): 8.2 min on 32 vCPUs (AMD EPYC).", "Together these used 26 vCPU-hours.", "These runs were for 3 cuts of its faces together."]}}